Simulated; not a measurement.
{"formula": "CsAlH", "space_group": "R-3m", "property": "electric field gradients and quadrupole couplings", "method": {"name": "r²SCAN+rVV10", "program": "dft", "known_error": "In our tests on 74 crystals, 83 quadrupole couplings of various elements lay typically 10% from the measured ones, and within 25% four times in five, though small ones can be far off."}, "notes": ["The gradients are for atoms at rest. Vzz is the tensor's principal value of largest size. A coupling is the size of eQVzz/h, for the isotope's tabulated quadrupole moment Q (Stone, IAEA, INDC(NDS)-0833, 2021).", "Our tests had no ²H."], "caution": "The crystal's structure or ground state is in some doubt; see the notes after the results.", "values": {"sites": {"Cs": {"Vzz_1e21_V_per_m2": 3.1, "asymmetry": 0.0, "isotope": "133Cs", "quadrupole_coupling_size_MHz": 0.257, "highest_NQR_line_MHz": 0.055}, "Al": {"Vzz_1e21_V_per_m2": 0.59, "asymmetry": 0.0, "Vzz_axis": "along c (towards a neighbouring H)", "isotope": "27Al", "quadrupole_coupling_size_MHz": 2.08, "highest_NQR_line_MHz": 0.625}, "H": {"Vzz_1e21_V_per_m2": 0.68, "asymmetry": 0.0, "isotope": "2H", "quadrupole_coupling_size_MHz": 0.047, "highest_NQR_line_MHz": 0.035}}}, "structure": {"cell": {"a": 4.938, "c": 22.882}, "sites": [["Cs", "6c", 0, 0, 0.1044], ["Al", "6c", 0, 0, 0.324], ["H", "6c", 0, 0, 0.2492]], "relaxed_in": "r²SCAN+rVV10", "starting_structure": "a guess, made by putting other elements into a known structure and scaling its cell"}, "ground_state": {"method": "r²SCAN+rVV10", "program": "dft", "energy_above_hull_meV_per_atom": 62, "magnetic_order": "none"}, "notes_on_the_results": {"notes": ["By Löwdin's projections, Al's p orbital along the axis of Vzz holds 0.59 electrons, and the two across it 0.75 each on average. These counts move charge from anions to cations, so they compare only between sites with like neighbours, and to about 0.03 electron. In our tests an imbalance of under 0.2 electron followed the gradient poorly.", "The remaining notes are on the crystal's structure and ground state.", "In r²SCAN+rVV10, a gap as narrow as this crystal's is often half the real one, or less."]}, "run_times": {"this_property": ["r²SCAN+rVV10 single point with electric field gradients (6 atoms, 256 k-points): 11 s on 4 vCPUs (Intel Xeon).", "r²SCAN+rVV10 single point (6 atoms, 256 k-points): 12 s on 4 vCPUs (Intel Xeon).", "Together these used 92 vCPU-seconds."]}}